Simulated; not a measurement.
{"formula": "Ca2CoIr", "space_group": "R3m", "property": "electric field gradients and quadrupole couplings", "method": {"name": "r²SCAN+rVV10", "program": "dft", "known_error": "These runs use the DFT code's usual PAW data, as the ground state did."}, "notes": ["The gradients are for atoms at rest. Vzz is the tensor's principal value of largest size. A coupling is the size of eQVzz/h, for the isotope's tabulated quadrupole moment Q (Stone, IAEA, INDC(NDS)-0833, 2021). A site's number counts its element's sites in the structure's order.", "Spin–orbit coupling is left out, which can move the gradients at and beside Ir. In our tests it moved some heavy elements' by next to nothing, and Bi's in Bi₂Se₃ by over half.", "The remaining notes are on the crystal's structure and ground state.", "r²SCAN puts the magnetic metals Cr, Fe and Co too low in energy beside many of their compounds, so one that has been made can seem unstable, most of all where that element is among its competing phases.", "r²SCAN+rVV10 can give a metal moments that are too large, or that the real one lacks, and can choose the wrong order."], "caution": "Some of these results are doubtful; see the notes after them.", "values": {"sites": {"Ca1": {"Vzz_1e21_V_per_m2": -0.59, "asymmetry": 0.0, "isotope": "43Ca", "quadrupole_coupling_size_MHz": 0.579, "highest_NQR_line_MHz": 0.124}, "Ca2": {"Vzz_1e21_V_per_m2": 0.58, "asymmetry": 0.0, "isotope": "43Ca", "quadrupole_coupling_size_MHz": 0.577, "highest_NQR_line_MHz": 0.124}, "Co": {"Vzz_1e21_V_per_m2": 4.15, "asymmetry": 0.0, "isotope": "59Co", "quadrupole_coupling_size_MHz": 42.2, "highest_NQR_line_MHz": 9.03}, "Ir": {"Vzz_1e21_V_per_m2": 5.95, "asymmetry": 0.0, "Vzz_axis": "along c", "isotope": "191Ir", "quadrupole_coupling_size_MHz": 117, "highest_NQR_line_MHz": 58.7}}}, "structure": {"cell": {"a": 4.059, "c": 22.262}, "sites": [["Ca", "3a", 0, 0, 0], ["Ca", "3a", 0, 0, 0.1726], ["Co", "3a", 0, 0, 0.4192], ["Ir", "3a", 0, 0, 0.7534]], "relaxed_in": "r²SCAN+rVV10", "starting_structure": "a calculated one from the Alexandria database"}, "ground_state": {"method": "r²SCAN+rVV10", "program": "dft", "energy_above_hull_meV_per_atom": 79, "magnetic_order": "antiferromagnetic", "kind_of_order_is_decided_in_this_method": false}, "notes_on_the_results": {"notes": ["By Löwdin's projections in the DFT code, Ir's d orbitals hold 8.19 electrons, and dxy + dx²−y² − (dxz + dyz)/2 − dz² is −0.18, with z along the axis of Vzz. These counts move charge from anions to cations, so they compare only between sites with like neighbours, and to about 0.03 electron. A positive imbalance makes Vzz more positive, but uneven p orbitals, which aren't counted, often outweigh it.", "The gradient at Ir is less sure than the known error says.", "At Ca1, Ca2 and Co, a coarser mesh of k-points may change the gradient by up to a quarter, or by 0.04 × 10²¹ V/m² where it is small.", "The gradients are those of the magnetic state, whose order, uneven filling of the orbitals or slight distortion can give a site a gradient or an asymmetry that the structure's symmetry forbids. Where it makes a site's atoms differ, the largest is given. Vzz runs from +5.62 to +5.95 at Ir, from −0.59 to +0.59 at Ca1 and from −0.55 to +0.58 at Ca2. An NQR line leaves out the hyperfine field of that order, which would split it.", "The remaining notes are on the crystal's structure and ground state.", "In its magnetic order, a distortion shifts atoms by up to 0.06 Å, which is averaged out in the structure that is given."]}, "run_times": {"this_property": ["r²SCAN+rVV10 single point with electric field gradients (16 atoms, 512 k-points, spin-polarised): 3.5 min on 16 vCPUs (Intel Xeon).", "r²SCAN+rVV10 single point with electric field gradients on a coarser k-mesh as a check (16 atoms, 289 k-points, spin-polarised): 2.9 min on 16 vCPUs (Intel Xeon).", "r²SCAN+rVV10 single point (16 atoms, 512 k-points, spin-polarised): 5.5 min on 16 vCPUs (Intel Xeon).", "Together these used 3.2 vCPU-hours."]}}